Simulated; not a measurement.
{"series": "Single H atoms in oxygen vacancies in amorphous Sn–Zn oxide (Sn:Zn = 1:2)", "what_changes": "the site, named by the metals about the O that was taken out", "about": "These values are gathered from the members' own records, and the series may have further members that aren't given here. A pair of members is compared in the methods that have both. The methods disagree on it if two put it in opposite orders, each by more than any stated margin, and it's otherwise too close to tell if one is within that margin. Signs are counted likewise. A percentage is null where the mean size is within the margin. Agreement between methods doesn't show that they're right.", "quantities": [{"quantity": "the level (+1/−1) from the conduction edge, in eV", "methods_and_checks": ["Plane-wave PAW DFT, in periodic amorphous cells of 52 to 72 metal atoms that a learned potential quenched and r²SCAN relaxed. r²SCAN found the structures, and the hybrids are single points there. DD-PBE0 has 1/ε∞ of exact exchange, and HISS is a double range-separated hybrid. \"HSE06, relaxed\" is no single point, but has each structure converged again in HSE06. At each charge DFT relaxed starting structures about the site, and for a full shell that stayed there a learned potential proposed more. The lowest form at the site was taken, which needn't be the lowest in the cell. Where hops were searched, it then settled, step by step, into any lower minimum that it reaches with its electrons kept, either over less than 0.2 eV or, if that minimum is no hop away, by a way no higher than its lowest hop. Values are for the settled form unless they say otherwise. Only forms with the H on metal were searched, and a hydroxyl beside trapped electrons may lie lower, as one did by 1.1 eV in r²SCAN in a cell of amorphous SnO₂. Further electrons count as the defect's if a metal within 4.2 Å of the H has a good share of them, so their trap may be a new bond beside it. Some starts at −1 moved metals, an O or the H by 1 to 3 Å to make room for one, and how fast such a form arises is unknown. The learned potential followed up only the first round of those starts, and only where that gave a new or lower form. A formation energy has the Fermi level at the conduction edge, counts O from ½O₂ and H from ½H₂ at rest, and has Kumagai and Oba's correction for a charge's images. A level (q/q′) is the Fermi level at which those charges tie. Levels are counted from the same method's conduction edge in the perfect cell, with its atoms at rest, so a negative one is in the gap and a positive one in the band. A site that has no such form, as one that traps nothing, has no value. A random sample of defects was repeated, across some tens of amorphous oxides of In or Sn with various other cations. From each method's conduction edge, 136 levels lay on average 0.53 eV higher in r²SCAN than in the RPA with G₀W₀'s edge, and 0.38 higher in HSE06 (20 and 14% of G₀W₀'s gap). DD-PBE0's and HISS's differed from the RPA's by 2 and 4% of it (root mean squares), though their gaps are 19 and 23% wider. None of those was a one-electron level, or that of a hydroxyl's own search. Shallow forms may ionise in a larger cell. Nothing that this method gives for defects in this film has been checked against measurements. Against six measured amorphous oxides with Sn or Mg, HSE06's gaps were on average 31% too narrow, and HISS's and DD-PBE0's 12 and 15% off (root mean squares). What follows is of the same method in oxides of In, Ga and Zn alone. We found no measured thermodynamic level or formation energy of this defect in an amorphous film, so those and their trends with composition are unchecked. In crystalline ZnO, r²SCAN makes H on an O site a shallow donor, as is observed. Five of hydrogen's harmonic wavenumbers in crystalline ZnO and In₂O₃ were 5.3% from measured ones in r²SCAN (root mean square, with the stretches' anharmonicity taken out), which just misses our bar of 5%. This defect's two were 8% low and 5% high. HSE06's gap of amorphous InGaZnO₄ is 21% under measured ones, and DD-PBE0's and HISS's are 8 to 9% over."], "members": [{"member": "cell 1, site 118 (Sn2Zn)", "r²SCAN": 0.48, "HSE06": 0.25, "DD-PBE0": -0.13, "HISS": -0.12, "HSE06, relaxed": 0.21}, {"member": "cell 1, site 134 (Sn2Zn2)", "r²SCAN": 0.69, "HSE06": 0.44, "DD-PBE0": 0.07, "HISS": 0.1, "HSE06, relaxed": 0.4}, {"member": "cell 2, site 151 (Sn2Zn)", "note": "Its defect led to a lower form of the cell.", "r²SCAN": 0.48, "HSE06": 0.28, "DD-PBE0": -0.09, "HISS": -0.04, "HSE06, relaxed": 0.23}, {"member": "cell 2, site 92 (Sn3Zn)", "note": "Its trapped form is shallow in r²SCAN.", "r²SCAN": 0.71, "HSE06": 0.51, "DD-PBE0": 0.14, "HISS": 0.2, "HSE06, relaxed": 0.45}, {"member": "cell 3, site 103 (Sn2Zn)", "r²SCAN": 0.12, "HSE06": -0.12, "DD-PBE0": -0.5, "HISS": -0.54, "HSE06, relaxed": -0.15}, {"member": "cell 3, site 112 (SnZn2)", "note": "Its trapped form is shallow in r²SCAN.", "r²SCAN": 0.76, "HSE06": 0.58, "DD-PBE0": 0.22, "HISS": 0.32, "HSE06, relaxed": 0.53}, {"member": "cell 4, site 112 (SnZn2)", "r²SCAN": 0.98, "HSE06": 0.76, "DD-PBE0": 0.39, "HISS": 0.42, "HSE06, relaxed": 0.73}, {"member": "cell 4, site 98 (Sn2Zn)", "r²SCAN": 0.9, "HSE06": 0.65, "DD-PBE0": 0.28, "HISS": 0.35, "HSE06, relaxed": 0.6}, {"member": "cell 5, site 130 (Sn2Zn)", "r²SCAN": 0.57, "HSE06": 0.4, "DD-PBE0": 0.03, "HISS": 0.19, "HSE06, relaxed": 0.35}, {"member": "cell 5, site 136 (Zn4)", "note": "Its trapped form is shallow in r²SCAN.", "r²SCAN": 0.96, "HSE06": 0.78, "DD-PBE0": 0.41, "HISS": 0.54, "HSE06, relaxed": 0.72}, {"member": "cell 6, site 121 (SnZn3)", "r²SCAN": 0.53, "HSE06": 0.24, "DD-PBE0": -0.14, "HISS": -0.14, "HSE06, relaxed": 0.2}, {"member": "cell 6, site 82 (Sn2Zn2)", "note": "Its trapped form is shallow in r²SCAN.", "r²SCAN": 0.63, "HSE06": 0.46, "DD-PBE0": 0.1, "HISS": 0.22}], "agreement": {"margin": 0.05, "all methods": {"on_each_member's_sign": {"agree": 7, "disagree": 4, "too_close_to_tell": 1}, "on_each_pair's_order": {"agree": 53, "disagree": 2, "too_close_to_tell": 11}}, "HSE06 against r²SCAN": {"on_each_member's_sign": {"agree": 11, "disagree": 1}, "on_each_pair's_order": {"agree": 56, "disagree": 0, "too_close_to_tell": 10}, "mean_difference": -0.215, "mean_absolute_difference_as_percent_of_the_mean_size": 33.0, "mean_absolute_difference_in_changes_between_members_as_percent_of_their_mean_size": 16.0}, "DD-PBE0 against r²SCAN": {"on_each_member's_sign": {"agree": 7, "disagree": 4, "too_close_to_tell": 1}, "on_each_pair's_order": {"agree": 56, "disagree": 0, "too_close_to_tell": 10}, "mean_difference": -0.586, "mean_absolute_difference_as_percent_of_the_mean_size": 90.0, "mean_absolute_difference_in_changes_between_members_as_percent_of_their_mean_size": 18.0}, "HISS against r²SCAN": {"on_each_member's_sign": {"agree": 8, "disagree": 3, "too_close_to_tell": 1}, "on_each_pair's_order": {"agree": 53, "disagree": 2, "too_close_to_tell": 11}, "mean_difference": -0.526, "mean_absolute_difference_as_percent_of_the_mean_size": 80.8, "mean_absolute_difference_in_changes_between_members_as_percent_of_their_mean_size": 41.6}, "HSE06, relaxed against r²SCAN": {"on_each_member's_sign": {"agree": 10, "disagree": 1}, "on_each_pair's_order": {"agree": 47, "disagree": 0, "too_close_to_tell": 8}, "mean_difference": -0.265, "mean_absolute_difference_as_percent_of_the_mean_size": 40.5, "mean_absolute_difference_in_changes_between_members_as_percent_of_their_mean_size": 12.9}}}, {"quantity": "the level (+1/−1) from the conduction edge once each charge has made the most downhill of its lowest few hops, if any, in eV", "methods_and_checks": ["Plane-wave PAW DFT, in periodic amorphous cells of 52 to 72 metal atoms that a learned potential quenched and r²SCAN relaxed. r²SCAN found the structures, and the hybrids are single points there. DD-PBE0 has 1/ε∞ of exact exchange, and HISS is a double range-separated hybrid. \"HSE06, relaxed\" is no single point, but has each structure converged again in HSE06. At each charge DFT relaxed starting structures about the site, and for a full shell that stayed there a learned potential proposed more. The lowest form at the site was taken, which needn't be the lowest in the cell. Where hops were searched, it then settled, step by step, into any lower minimum that it reaches with its electrons kept, either over less than 0.2 eV or, if that minimum is no hop away, by a way no higher than its lowest hop. Values are for the settled form unless they say otherwise. Only forms with the H on metal were searched, and a hydroxyl beside trapped electrons may lie lower, as one did by 1.1 eV in r²SCAN in a cell of amorphous SnO₂. Further electrons count as the defect's if a metal within 4.2 Å of the H has a good share of them, so their trap may be a new bond beside it. Some starts at −1 moved metals, an O or the H by 1 to 3 Å to make room for one, and how fast such a form arises is unknown. The learned potential followed up only the first round of those starts, and only where that gave a new or lower form. A formation energy has the Fermi level at the conduction edge, counts O from ½O₂ and H from ½H₂ at rest, and has Kumagai and Oba's correction for a charge's images. A level (q/q′) is the Fermi level at which those charges tie. Levels are counted from the same method's conduction edge in the perfect cell, with its atoms at rest, so a negative one is in the gap and a positive one in the band. A site that has no such form, as one that traps nothing, has no value. A random sample of defects was repeated, across some tens of amorphous oxides of In or Sn with various other cations. From each method's conduction edge, 136 levels lay on average 0.53 eV higher in r²SCAN than in the RPA with G₀W₀'s edge, and 0.38 higher in HSE06 (20 and 14% of G₀W₀'s gap). DD-PBE0's and HISS's differed from the RPA's by 2 and 4% of it (root mean squares), though their gaps are 19 and 23% wider. None of those was a one-electron level, or that of a hydroxyl's own search. Shallow forms may ionise in a larger cell. Nothing that this method gives for defects in this film has been checked against measurements. Against six measured amorphous oxides with Sn or Mg, HSE06's gaps were on average 31% too narrow, and HISS's and DD-PBE0's 12 and 15% off (root mean squares). What follows is of the same method in oxides of In, Ga and Zn alone. We found no measured thermodynamic level or formation energy of this defect in an amorphous film, so those and their trends with composition are unchecked. In crystalline ZnO, r²SCAN makes H on an O site a shallow donor, as is observed. Five of hydrogen's harmonic wavenumbers in crystalline ZnO and In₂O₃ were 5.3% from measured ones in r²SCAN (root mean square, with the stretches' anharmonicity taken out), which just misses our bar of 5%. This defect's two were 8% low and 5% high. HSE06's gap of amorphous InGaZnO₄ is 21% under measured ones, and DD-PBE0's and HISS's are 8 to 9% over."], "members": [{"member": "cell 1, site 118 (Sn2Zn)", "r²SCAN": 0.51, "HSE06": 0.36, "DD-PBE0": -0.01, "HISS": 0.03, "HSE06, relaxed": 0.31}, {"member": "cell 1, site 134 (Sn2Zn2)", "r²SCAN": 0.69, "HSE06": 0.44, "DD-PBE0": 0.07, "HISS": 0.1, "HSE06, relaxed": 0.4}, {"member": "cell 2, site 151 (Sn2Zn)", "note": "Its defect led to a lower form of the cell.", "r²SCAN": 0.48, "HSE06": 0.28, "DD-PBE0": -0.09, "HISS": -0.04, "HSE06, relaxed": 0.23}, {"member": "cell 2, site 92 (Sn3Zn)", "note": "Its trapped form is shallow in r²SCAN.", "r²SCAN": 1.01, "HSE06": 0.81, "DD-PBE0": 0.42, "HISS": 0.36, "HSE06, relaxed": 0.77}, {"member": "cell 3, site 103 (Sn2Zn)", "r²SCAN": 0.41, "HSE06": 0.2, "DD-PBE0": -0.19, "HISS": -0.3, "HSE06, relaxed": 0.15}, {"member": "cell 3, site 112 (SnZn2)", "note": "Its trapped form is shallow in r²SCAN.", "r²SCAN": 1.05, "HSE06": 0.92, "DD-PBE0": 0.55, "HISS": 0.61, "HSE06, relaxed": 0.86}, {"member": "cell 4, site 112 (SnZn2)", "r²SCAN": 0.98, "HSE06": 0.76, "DD-PBE0": 0.39, "HISS": 0.42, "HSE06, relaxed": 0.73}, {"member": "cell 4, site 98 (Sn2Zn)", "r²SCAN": 0.9, "HSE06": 0.65, "DD-PBE0": 0.28, "HISS": 0.35, "HSE06, relaxed": 0.6}, {"member": "cell 5, site 130 (Sn2Zn)", "r²SCAN": 0.74, "HSE06": 0.58, "DD-PBE0": 0.21, "HISS": 0.32, "HSE06, relaxed": 0.53}, {"member": "cell 5, site 136 (Zn4)", "note": "Its trapped form is shallow in r²SCAN.", "r²SCAN": 0.96, "HSE06": 0.78, "DD-PBE0": 0.41, "HISS": 0.54, "HSE06, relaxed": 0.72}, {"member": "cell 6, site 121 (SnZn3)", "r²SCAN": 0.58, "HSE06": 0.33, "DD-PBE0": -0.06, "HISS": -0.13, "HSE06, relaxed": 0.28}, {"member": "cell 6, site 82 (Sn2Zn2)", "note": "Its trapped form is shallow in r²SCAN.", "r²SCAN": 0.78, "HSE06": 0.66, "DD-PBE0": 0.3, "HISS": 0.35}], "agreement": {"margin": 0.05, "all methods": {"on_each_member's_sign": {"agree": 8, "disagree": 3, "too_close_to_tell": 1}, "on_each_pair's_order": {"agree": 52, "disagree": 2, "too_close_to_tell": 12}}, "HSE06 against r²SCAN": {"on_each_member's_sign": {"agree": 12, "disagree": 0}, "on_each_pair's_order": {"agree": 56, "disagree": 0, "too_close_to_tell": 10}, "mean_difference": -0.193, "mean_absolute_difference_as_percent_of_the_mean_size": 25.5, "mean_absolute_difference_in_changes_between_members_as_percent_of_their_mean_size": 20.4}, "DD-PBE0 against r²SCAN": {"on_each_member's_sign": {"agree": 8, "disagree": 3, "too_close_to_tell": 1}, "on_each_pair's_order": {"agree": 56, "disagree": 0, "too_close_to_tell": 10}, "mean_difference": -0.568, "mean_absolute_difference_as_percent_of_the_mean_size": 74.9, "mean_absolute_difference_in_changes_between_members_as_percent_of_their_mean_size": 22.8}, "HISS against r²SCAN": {"on_each_member's_sign": {"agree": 8, "disagree": 2, "too_close_to_tell": 2}, "on_each_pair's_order": {"agree": 52, "disagree": 2, "too_close_to_tell": 12}, "mean_difference": -0.54, "mean_absolute_difference_as_percent_of_the_mean_size": 71.3, "mean_absolute_difference_in_changes_between_members_as_percent_of_their_mean_size": 47.3}, "HSE06, relaxed against r²SCAN": {"on_each_member's_sign": {"agree": 11, "disagree": 0}, "on_each_pair's_order": {"agree": 47, "disagree": 0, "too_close_to_tell": 8}, "mean_difference": -0.248, "mean_absolute_difference_as_percent_of_the_mean_size": 32.9, "mean_absolute_difference_in_changes_between_members_as_percent_of_their_mean_size": 16.1}}}, {"quantity": "the formation energy at charge +1, in eV", "methods_and_checks": ["Plane-wave PAW DFT, in periodic amorphous cells of 52 to 72 metal atoms that a learned potential quenched and r²SCAN relaxed. r²SCAN found the structures, and the hybrids are single points there. DD-PBE0 has 1/ε∞ of exact exchange, and HISS is a double range-separated hybrid. \"HSE06, relaxed\" is no single point, but has each structure converged again in HSE06. At each charge DFT relaxed starting structures about the site, and for a full shell that stayed there a learned potential proposed more. The lowest form at the site was taken, which needn't be the lowest in the cell. Where hops were searched, it then settled, step by step, into any lower minimum that it reaches with its electrons kept, either over less than 0.2 eV or, if that minimum is no hop away, by a way no higher than its lowest hop. Values are for the settled form unless they say otherwise. Only forms with the H on metal were searched, and a hydroxyl beside trapped electrons may lie lower, as one did by 1.1 eV in r²SCAN in a cell of amorphous SnO₂. Further electrons count as the defect's if a metal within 4.2 Å of the H has a good share of them, so their trap may be a new bond beside it. Some starts at −1 moved metals, an O or the H by 1 to 3 Å to make room for one, and how fast such a form arises is unknown. The learned potential followed up only the first round of those starts, and only where that gave a new or lower form. A formation energy has the Fermi level at the conduction edge, counts O from ½O₂ and H from ½H₂ at rest, and has Kumagai and Oba's correction for a charge's images. A level (q/q′) is the Fermi level at which those charges tie. Levels are counted from the same method's conduction edge in the perfect cell, with its atoms at rest, so a negative one is in the gap and a positive one in the band. A site that has no such form, as one that traps nothing, has no value. A random sample of defects was repeated, across some tens of amorphous oxides of In or Sn with various other cations. From each method's conduction edge, 136 levels lay on average 0.53 eV higher in r²SCAN than in the RPA with G₀W₀'s edge, and 0.38 higher in HSE06 (20 and 14% of G₀W₀'s gap). DD-PBE0's and HISS's differed from the RPA's by 2 and 4% of it (root mean squares), though their gaps are 19 and 23% wider. None of those was a one-electron level, or that of a hydroxyl's own search. Shallow forms may ionise in a larger cell. Nothing that this method gives for defects in this film has been checked against measurements. Against six measured amorphous oxides with Sn or Mg, HSE06's gaps were on average 31% too narrow, and HISS's and DD-PBE0's 12 and 15% off (root mean squares). What follows is of the same method in oxides of In, Ga and Zn alone. We found no measured thermodynamic level or formation energy of this defect in an amorphous film, so those and their trends with composition are unchecked. In crystalline ZnO, r²SCAN makes H on an O site a shallow donor, as is observed. Five of hydrogen's harmonic wavenumbers in crystalline ZnO and In₂O₃ were 5.3% from measured ones in r²SCAN (root mean square, with the stretches' anharmonicity taken out), which just misses our bar of 5%. This defect's two were 8% low and 5% high. HSE06's gap of amorphous InGaZnO₄ is 21% under measured ones, and DD-PBE0's and HISS's are 8 to 9% over."], "members": [{"member": "cell 1, site 118 (Sn2Zn)", "r²SCAN": 2.96, "HSE06": 3.09, "DD-PBE0": 3.52, "HISS": 3.91, "HSE06, relaxed": 3.12}, {"member": "cell 1, site 134 (Sn2Zn2)", "r²SCAN": 3.07, "HSE06": 3.23, "DD-PBE0": 3.65, "HISS": 4.01, "HSE06, relaxed": 3.25}, {"member": "cell 2, site 151 (Sn2Zn)", "note": "Its own metals are SnZn3. Its defect led to a lower form of the cell.", "r²SCAN": 3.33, "HSE06": 3.41, "DD-PBE0": 3.81, "HISS": 4.0, "HSE06, relaxed": 3.48}, {"member": "cell 2, site 92 (Sn3Zn)", "r²SCAN": 3.46, "HSE06": 3.37, "DD-PBE0": 3.75, "HISS": 3.82, "HSE06, relaxed": 3.42}, {"member": "cell 3, site 103 (Sn2Zn)", "r²SCAN": 3.35, "HSE06": 3.36, "DD-PBE0": 3.77, "HISS": 4.01, "HSE06, relaxed": 3.38}, {"member": "cell 3, site 112 (SnZn2)", "r²SCAN": 3.17, "HSE06": 3.16, "DD-PBE0": 3.54, "HISS": 3.69, "HSE06, relaxed": 3.21}, {"member": "cell 4, site 112 (SnZn2)", "r²SCAN": 2.46, "HSE06": 2.48, "DD-PBE0": 2.88, "HISS": 3.12, "HSE06, relaxed": 2.5}, {"member": "cell 4, site 98 (Sn2Zn)", "r²SCAN": 3.01, "HSE06": 3.04, "DD-PBE0": 3.44, "HISS": 3.65, "HSE06, relaxed": 3.08}, {"member": "cell 5, site 130 (Sn2Zn)", "r²SCAN": 3.42, "HSE06": 3.51, "DD-PBE0": 3.93, "HISS": 4.19, "HSE06, relaxed": 3.56}, {"member": "cell 5, site 136 (Zn4)", "r²SCAN": 2.8, "HSE06": 2.96, "DD-PBE0": 3.36, "HISS": 3.55, "HSE06, relaxed": 3.0}, {"member": "cell 6, site 121 (SnZn3)", "r²SCAN": 3.1, "HSE06": 3.22, "DD-PBE0": 3.63, "HISS": 3.92, "HSE06, relaxed": 3.28}, {"member": "cell 6, site 82 (Sn2Zn2)", "r²SCAN": 3.14, "HSE06": 3.24, "DD-PBE0": 3.65, "HISS": 3.92, "HSE06, relaxed": 3.28}], "agreement": {"margin": 0.05, "all methods": {"on_each_member's_sign": {"agree": 12, "disagree": 0}, "on_each_pair's_order": {"agree": 45, "disagree": 10, "too_close_to_tell": 11}}, "HSE06 against r²SCAN": {"on_each_member's_sign": {"agree": 12, "disagree": 0}, "on_each_pair's_order": {"agree": 55, "disagree": 2, "too_close_to_tell": 9}, "mean_difference": 0.0667, "mean_absolute_difference_as_percent_of_the_mean_size": 2.7, "mean_absolute_difference_in_changes_between_members_as_percent_of_their_mean_size": 27.5}, "DD-PBE0 against r²SCAN": {"on_each_member's_sign": {"agree": 12, "disagree": 0}, "on_each_pair's_order": {"agree": 54, "disagree": 3, "too_close_to_tell": 9}, "mean_difference": 0.472, "mean_absolute_difference_as_percent_of_the_mean_size": 15.2, "mean_absolute_difference_in_changes_between_members_as_percent_of_their_mean_size": 31.5}, "HISS against r²SCAN": {"on_each_member's_sign": {"agree": 12, "disagree": 0}, "on_each_pair's_order": {"agree": 45, "disagree": 10, "too_close_to_tell": 11}, "mean_difference": 0.71, "mean_absolute_difference_as_percent_of_the_mean_size": 22.9, "mean_absolute_difference_in_changes_between_members_as_percent_of_their_mean_size": 59.0}, "HSE06, relaxed against r²SCAN": {"on_each_member's_sign": {"agree": 12, "disagree": 0}, "on_each_pair's_order": {"agree": 55, "disagree": 2, "too_close_to_tell": 9}, "mean_difference": 0.107, "mean_absolute_difference_as_percent_of_the_mean_size": 3.7, "mean_absolute_difference_in_changes_between_members_as_percent_of_their_mean_size": 27.3}}}, {"quantity": "the formation energy at charge −1, in eV", "methods_and_checks": ["Plane-wave PAW DFT, in periodic amorphous cells of 52 to 72 metal atoms that a learned potential quenched and r²SCAN relaxed. r²SCAN found the structures, and the hybrids are single points there. DD-PBE0 has 1/ε∞ of exact exchange, and HISS is a double range-separated hybrid. \"HSE06, relaxed\" is no single point, but has each structure converged again in HSE06. At each charge DFT relaxed starting structures about the site, and for a full shell that stayed there a learned potential proposed more. The lowest form at the site was taken, which needn't be the lowest in the cell. Where hops were searched, it then settled, step by step, into any lower minimum that it reaches with its electrons kept, either over less than 0.2 eV or, if that minimum is no hop away, by a way no higher than its lowest hop. Values are for the settled form unless they say otherwise. Only forms with the H on metal were searched, and a hydroxyl beside trapped electrons may lie lower, as one did by 1.1 eV in r²SCAN in a cell of amorphous SnO₂. Further electrons count as the defect's if a metal within 4.2 Å of the H has a good share of them, so their trap may be a new bond beside it. Some starts at −1 moved metals, an O or the H by 1 to 3 Å to make room for one, and how fast such a form arises is unknown. The learned potential followed up only the first round of those starts, and only where that gave a new or lower form. A formation energy has the Fermi level at the conduction edge, counts O from ½O₂ and H from ½H₂ at rest, and has Kumagai and Oba's correction for a charge's images. A level (q/q′) is the Fermi level at which those charges tie. Levels are counted from the same method's conduction edge in the perfect cell, with its atoms at rest, so a negative one is in the gap and a positive one in the band. A site that has no such form, as one that traps nothing, has no value. A random sample of defects was repeated, across some tens of amorphous oxides of In or Sn with various other cations. From each method's conduction edge, 136 levels lay on average 0.53 eV higher in r²SCAN than in the RPA with G₀W₀'s edge, and 0.38 higher in HSE06 (20 and 14% of G₀W₀'s gap). DD-PBE0's and HISS's differed from the RPA's by 2 and 4% of it (root mean squares), though their gaps are 19 and 23% wider. None of those was a one-electron level, or that of a hydroxyl's own search. Shallow forms may ionise in a larger cell. Nothing that this method gives for defects in this film has been checked against measurements. Against six measured amorphous oxides with Sn or Mg, HSE06's gaps were on average 31% too narrow, and HISS's and DD-PBE0's 12 and 15% off (root mean squares). What follows is of the same method in oxides of In, Ga and Zn alone. We found no measured thermodynamic level or formation energy of this defect in an amorphous film, so those and their trends with composition are unchecked. In crystalline ZnO, r²SCAN makes H on an O site a shallow donor, as is observed. Five of hydrogen's harmonic wavenumbers in crystalline ZnO and In₂O₃ were 5.3% from measured ones in r²SCAN (root mean square, with the stretches' anharmonicity taken out), which just misses our bar of 5%. This defect's two were 8% low and 5% high. HSE06's gap of amorphous InGaZnO₄ is 21% under measured ones, and DD-PBE0's and HISS's are 8 to 9% over."], "members": [{"member": "cell 1, site 118 (Sn2Zn)", "r²SCAN": 3.93, "HSE06": 3.59, "DD-PBE0": 3.26, "HISS": 3.66, "HSE06, relaxed": 3.54}, {"member": "cell 1, site 134 (Sn2Zn2)", "r²SCAN": 4.46, "HSE06": 4.12, "DD-PBE0": 3.79, "HISS": 4.21, "HSE06, relaxed": 4.06}, {"member": "cell 2, site 151 (Sn2Zn)", "note": "Its defect led to a lower form of the cell.", "r²SCAN": 4.29, "HSE06": 3.98, "DD-PBE0": 3.63, "HISS": 3.91, "HSE06, relaxed": 3.94}, {"member": "cell 2, site 92 (Sn3Zn)", "note": "Its trapped form is shallow in r²SCAN.", "r²SCAN": 4.88, "HSE06": 4.38, "DD-PBE0": 4.02, "HISS": 4.22, "HSE06, relaxed": 4.33}, {"member": "cell 3, site 103 (Sn2Zn)", "r²SCAN": 3.59, "HSE06": 3.13, "DD-PBE0": 2.77, "HISS": 2.92, "HSE06, relaxed": 3.08}, {"member": "cell 3, site 112 (SnZn2)", "note": "Its trapped form is shallow in r²SCAN.", "r²SCAN": 4.7, "HSE06": 4.33, "DD-PBE0": 3.99, "HISS": 4.32, "HSE06, relaxed": 4.26}, {"member": "cell 4, site 112 (SnZn2)", "r²SCAN": 4.42, "HSE06": 4.01, "DD-PBE0": 3.66, "HISS": 3.95, "HSE06, relaxed": 3.96}, {"member": "cell 4, site 98 (Sn2Zn)", "r²SCAN": 4.81, "HSE06": 4.34, "DD-PBE0": 4.01, "HISS": 4.35, "HSE06, relaxed": 4.29}, {"member": "cell 5, site 130 (Sn2Zn)", "r²SCAN": 4.55, "HSE06": 4.32, "DD-PBE0": 3.99, "HISS": 4.57, "HSE06, relaxed": 4.26}, {"member": "cell 5, site 136 (Zn4)", "note": "Its trapped form is shallow in r²SCAN.", "r²SCAN": 4.72, "HSE06": 4.51, "DD-PBE0": 4.19, "HISS": 4.62, "HSE06, relaxed": 4.44}, {"member": "cell 6, site 121 (SnZn3)", "r²SCAN": 4.15, "HSE06": 3.71, "DD-PBE0": 3.36, "HISS": 3.64, "HSE06, relaxed": 3.67}, {"member": "cell 6, site 82 (Sn2Zn2)", "note": "Its trapped form is shallow in r²SCAN.", "r²SCAN": 4.39, "HSE06": 4.16, "DD-PBE0": 3.86, "HISS": 4.37}], "agreement": {"margin": 0.05, "all methods": {"on_each_member's_sign": {"agree": 12, "disagree": 0}, "on_each_pair's_order": {"agree": 47, "disagree": 9, "too_close_to_tell": 10}}, "HSE06 against r²SCAN": {"on_each_member's_sign": {"agree": 12, "disagree": 0}, "on_each_pair's_order": {"agree": 54, "disagree": 2, "too_close_to_tell": 10}, "mean_difference": -0.359, "mean_absolute_difference_as_percent_of_the_mean_size": 8.1, "mean_absolute_difference_in_changes_between_members_as_percent_of_their_mean_size": 27.4}, "DD-PBE0 against r²SCAN": {"on_each_member's_sign": {"agree": 12, "disagree": 0}, "on_each_pair's_order": {"agree": 53, "disagree": 3, "too_close_to_tell": 10}, "mean_difference": -0.697, "mean_absolute_difference_as_percent_of_the_mean_size": 15.8, "mean_absolute_difference_in_changes_between_members_as_percent_of_their_mean_size": 31.0}, "HISS against r²SCAN": {"on_each_member's_sign": {"agree": 12, "disagree": 0}, "on_each_pair's_order": {"agree": 47, "disagree": 9, "too_close_to_tell": 10}, "mean_difference": -0.346, "mean_absolute_difference_as_percent_of_the_mean_size": 7.9, "mean_absolute_difference_in_changes_between_members_as_percent_of_their_mean_size": 62.4}, "HSE06, relaxed against r²SCAN": {"on_each_member's_sign": {"agree": 11, "disagree": 0}, "on_each_pair's_order": {"agree": 46, "disagree": 2, "too_close_to_tell": 7}, "mean_difference": -0.425, "mean_absolute_difference_as_percent_of_the_mean_size": 9.6, "mean_absolute_difference_in_changes_between_members_as_percent_of_their_mean_size": 23.7}}}, {"quantity": "the energy of filling the same site's vacancy from H₂, from charge 0 to +1, for each H and with electrons at the conduction edge, in eV", "methods_and_checks": ["Plane-wave PAW DFT, in periodic amorphous cells of 52 to 72 metal atoms that a learned potential quenched and r²SCAN relaxed. r²SCAN found the structures, and the hybrids are single points there. DD-PBE0 has 1/ε∞ of exact exchange, and HISS is a double range-separated hybrid. \"HSE06, relaxed\" is no single point, but has each structure converged again in HSE06. At each charge DFT relaxed starting structures about the site, and for a full shell that stayed there a learned potential proposed more. The lowest form at the site was taken, which needn't be the lowest in the cell. Where hops were searched, it then settled, step by step, into any lower minimum that it reaches with its electrons kept, either over less than 0.2 eV or, if that minimum is no hop away, by a way no higher than its lowest hop. Values are for the settled form unless they say otherwise. Only forms with the H on metal were searched, and a hydroxyl beside trapped electrons may lie lower, as one did by 1.1 eV in r²SCAN in a cell of amorphous SnO₂. Further electrons count as the defect's if a metal within 4.2 Å of the H has a good share of them, so their trap may be a new bond beside it. Some starts at −1 moved metals, an O or the H by 1 to 3 Å to make room for one, and how fast such a form arises is unknown. The learned potential followed up only the first round of those starts, and only where that gave a new or lower form. A formation energy has the Fermi level at the conduction edge, counts O from ½O₂ and H from ½H₂ at rest, and has Kumagai and Oba's correction for a charge's images. A level (q/q′) is the Fermi level at which those charges tie. Levels are counted from the same method's conduction edge in the perfect cell, with its atoms at rest, so a negative one is in the gap and a positive one in the band. A site that has no such form, as one that traps nothing, has no value. A random sample of defects was repeated, across some tens of amorphous oxides of In or Sn with various other cations. From each method's conduction edge, 136 levels lay on average 0.53 eV higher in r²SCAN than in the RPA with G₀W₀'s edge, and 0.38 higher in HSE06 (20 and 14% of G₀W₀'s gap). DD-PBE0's and HISS's differed from the RPA's by 2 and 4% of it (root mean squares), though their gaps are 19 and 23% wider. None of those was a one-electron level, or that of a hydroxyl's own search. Shallow forms may ionise in a larger cell. Nothing that this method gives for defects in this film has been checked against measurements. Against six measured amorphous oxides with Sn or Mg, HSE06's gaps were on average 31% too narrow, and HISS's and DD-PBE0's 12 and 15% off (root mean squares). What follows is of the same method in oxides of In, Ga and Zn alone. We found no measured thermodynamic level or formation energy of this defect in an amorphous film, so those and their trends with composition are unchecked. In crystalline ZnO, r²SCAN makes H on an O site a shallow donor, as is observed. Five of hydrogen's harmonic wavenumbers in crystalline ZnO and In₂O₃ were 5.3% from measured ones in r²SCAN (root mean square, with the stretches' anharmonicity taken out), which just misses our bar of 5%. This defect's two were 8% low and 5% high. HSE06's gap of amorphous InGaZnO₄ is 21% under measured ones, and DD-PBE0's and HISS's are 8 to 9% over."], "members": [{"member": "cell 1, site 118 (Sn2Zn)", "r²SCAN": -0.32, "HSE06": -0.07, "DD-PBE0": 0.29, "HISS": 0.21, "HSE06, relaxed": -0.03}, {"member": "cell 1, site 134 (Sn2Zn2)", "r²SCAN": -0.25, "HSE06": 0.08, "DD-PBE0": 0.45, "HISS": 0.45, "HSE06, relaxed": 0.08}, {"member": "cell 2, site 151 (Sn2Zn)", "note": "Its defect led to a lower form of the cell.", "r²SCAN": 0.14, "HSE06": 0.35, "DD-PBE0": 0.7, "HISS": 0.6, "HSE06, relaxed": 0.39}, {"member": "cell 2, site 92 (Sn3Zn)", "r²SCAN": -0.38, "HSE06": -0.15, "DD-PBE0": 0.19, "HISS": -0.02, "HSE06, relaxed": -0.12}, {"member": "cell 3, site 103 (Sn2Zn)", "r²SCAN": 0.04, "HSE06": 0.24, "DD-PBE0": 0.59, "HISS": 0.46, "HSE06, relaxed": 0.26}, {"member": "cell 3, site 112 (SnZn2)", "r²SCAN": -0.02, "HSE06": 0.17, "DD-PBE0": 0.51, "HISS": 0.31, "HSE06, relaxed": 0.22}, {"member": "cell 4, site 98 (Sn2Zn)", "r²SCAN": -0.68, "HSE06": -0.5, "DD-PBE0": -0.17, "HISS": -0.39, "HSE06, relaxed": -0.45}, {"member": "cell 5, site 130 (Sn2Zn)", "r²SCAN": -0.05, "HSE06": 0.2, "DD-PBE0": 0.55, "HISS": 0.39, "HSE06, relaxed": 0.24}, {"member": "cell 5, site 136 (Zn4)", "r²SCAN": -0.72, "HSE06": -0.47, "DD-PBE0": -0.12, "HISS": -0.36, "HSE06, relaxed": -0.41}, {"member": "cell 6, site 121 (SnZn3)", "r²SCAN": -0.34, "HSE06": -0.04, "DD-PBE0": 0.32, "HISS": 0.2, "HSE06, relaxed": 0.04}, {"member": "cell 6, site 82 (Sn2Zn2)", "r²SCAN": -0.45, "HSE06": -0.21, "DD-PBE0": 0.13, "HISS": -0.06, "HSE06, relaxed": -0.17}], "agreement": {"margin": 0.05, "all methods": {"on_each_member's_sign": {"agree": 3, "disagree": 5, "too_close_to_tell": 3}, "on_each_pair's_order": {"agree": 44, "disagree": 2, "too_close_to_tell": 9}}, "HSE06 against r²SCAN": {"on_each_member's_sign": {"agree": 6, "disagree": 1, "too_close_to_tell": 4}, "on_each_pair's_order": {"agree": 50, "disagree": 0, "too_close_to_tell": 5}, "mean_difference": 0.239, "mean_absolute_difference_as_percent_of_the_mean_size": 77.6, "mean_absolute_difference_in_changes_between_members_as_percent_of_their_mean_size": 15.6}, "DD-PBE0 against r²SCAN": {"on_each_member's_sign": {"agree": 3, "disagree": 5, "too_close_to_tell": 3}, "on_each_pair's_order": {"agree": 50, "disagree": 0, "too_close_to_tell": 5}, "mean_difference": 0.588, "mean_absolute_difference_as_percent_of_the_mean_size": 190.9, "mean_absolute_difference_in_changes_between_members_as_percent_of_their_mean_size": 19.1}, "HISS against r²SCAN": {"on_each_member's_sign": {"agree": 4, "disagree": 3, "too_close_to_tell": 4}, "on_each_pair's_order": {"agree": 47, "disagree": 2, "too_close_to_tell": 6}, "mean_difference": 0.438, "mean_absolute_difference_as_percent_of_the_mean_size": 142.2, "mean_absolute_difference_in_changes_between_members_as_percent_of_their_mean_size": 39.6}, "HSE06, relaxed against r²SCAN": {"on_each_member's_sign": {"agree": 5, "disagree": 1, "too_close_to_tell": 5}, "on_each_pair's_order": {"agree": 47, "disagree": 0, "too_close_to_tell": 8}, "mean_difference": 0.28, "mean_absolute_difference_as_percent_of_the_mean_size": 90.9, "mean_absolute_difference_in_changes_between_members_as_percent_of_their_mean_size": 16.5}}}, {"quantity": "the barrier of the lowest hop found at charge +1 (the O about the H rearrange), in eV", "methods_and_checks": ["Plane-wave PAW DFT, in periodic amorphous cells of 52 to 72 metal atoms that a learned potential quenched and r²SCAN relaxed. r²SCAN found the structures, and the hybrids are single points there. DD-PBE0 has 1/ε∞ of exact exchange, and HISS is a double range-separated hybrid. \"HSE06, relaxed\" is no single point, but has each structure converged again in HSE06. At each charge DFT relaxed starting structures about the site, and for a full shell that stayed there a learned potential proposed more. The lowest form at the site was taken, which needn't be the lowest in the cell. Where hops were searched, it then settled, step by step, into any lower minimum that it reaches with its electrons kept, either over less than 0.2 eV or, if that minimum is no hop away, by a way no higher than its lowest hop. Values are for the settled form unless they say otherwise. Only forms with the H on metal were searched, and a hydroxyl beside trapped electrons may lie lower, as one did by 1.1 eV in r²SCAN in a cell of amorphous SnO₂. Further electrons count as the defect's if a metal within 4.2 Å of the H has a good share of them, so their trap may be a new bond beside it. Some starts at −1 moved metals, an O or the H by 1 to 3 Å to make room for one, and how fast such a form arises is unknown. The learned potential followed up only the first round of those starts, and only where that gave a new or lower form. A hop moves an O or H by over 1.5 Å to another site, or changes what an H is bonded to. It keeps any trapped electrons at every minimum and saddle on its way, and in r²SCAN has a barrier back of at least 0.15 eV. Its barrier is r²SCAN's highest saddle over the start, with no zero-point energy or correction for images. Where it has several, those within 0.1 eV of that one were tested too, and some lower ones, as where its prefactor is large. Its rate adds the waiting time over any of them that lengthens the wait by a quarter or more in some method. An untested one may still be the slowest. A rate is along that one way, and counts no time in any minimum but the start. A hop's end may fall further. A single hop may be undone, so these aren't the activation energies of diffusion. A hop is a site's lowest of its sort in r²SCAN, even where the defect would sooner ionise. A site has no value where none of that sort was converged, and may have none where its search suggests a lower one, so those that have one needn't be typical. Nor has it one in a method in which the hop is shallow, with a filled level at its start or a counted saddle over the conduction edge or within 0.3 eV of it. A random sample of defects was repeated, across some tens of amorphous oxides of In or Sn with various other cations. Against the RPA at the same structures, 227 barriers differed by 14% of their mean in r²SCAN, 8% in HSE06, 7% in DD-PBE0 and 18% in HISS (root mean squares). On average r²SCAN's were 7% lower, and HISS's 7% higher. The following tests are of the same methods in amorphous In–Ga–Zn oxides, and not in this film. Converged again in cells eight times as large, in r²SCAN at the lower cutoff, 61 barriers moved by 0.10 eV (root mean square; 12% of their mean), and most where the defect rearranges the film widely. Nine more had saddles whose filled level lay over r²SCAN's conduction edge or within 0.3 eV of it, and at least four of those ionised. Even with their electrons kept at the defect, the nine fell by 25% on average (17% in HSE06 at those structures), and two by over 75%. Nothing that this method gives for defects in this film has been checked against measurements. Against six measured amorphous oxides with Sn or Mg, HSE06's gaps were on average 31% too narrow, and HISS's and DD-PBE0's 12 and 15% off (root mean squares). What follows is of the same method in oxides of In, Ga and Zn alone. We found no measured barrier or rate that is known to be this defect's, so these values are unchecked. Models of films' anneals and transistors' drift that were built on like calculations have missed their tests against measurements."], "members": [{"member": "cell 1, site 118 (Sn2Zn)", "r²SCAN": 0.46, "HSE06": 0.46, "DD-PBE0": 0.46, "HISS": 0.45, "HSE06, relaxed": 0.48}, {"member": "cell 2, site 151 (Sn2Zn)", "note": "Its own metals are SnZn3. Its defect led to a lower form of the cell.", "r²SCAN": 0.62, "HSE06": 0.6, "DD-PBE0": 0.61, "HISS": 0.65, "HSE06, relaxed": 0.6}], "agreement": {"margin": 0.05, "all methods": {"on_each_member's_sign": {"agree": 2, "disagree": 0}, "on_each_pair's_order": {"agree": 1, "disagree": 0}}, "HSE06 against r²SCAN": {"on_each_member's_sign": {"agree": 2, "disagree": 0}, "on_each_pair's_order": {"agree": 1, "disagree": 0}, "mean_difference": -0.01, "mean_absolute_difference_as_percent_of_the_mean_size": 1.9, "mean_absolute_difference_in_changes_between_members_as_percent_of_their_mean_size": 12.5}, "DD-PBE0 against r²SCAN": {"on_each_member's_sign": {"agree": 2, "disagree": 0}, "on_each_pair's_order": {"agree": 1, "disagree": 0}, "mean_difference": -0.005, "mean_absolute_difference_as_percent_of_the_mean_size": 0.9, "mean_absolute_difference_in_changes_between_members_as_percent_of_their_mean_size": 6.3}, "HISS against r²SCAN": {"on_each_member's_sign": {"agree": 2, "disagree": 0}, "on_each_pair's_order": {"agree": 1, "disagree": 0}, "mean_difference": 0.01, "mean_absolute_difference_as_percent_of_the_mean_size": 3.7, "mean_absolute_difference_in_changes_between_members_as_percent_of_their_mean_size": 25.0}, "HSE06, relaxed against r²SCAN": {"on_each_member's_sign": {"agree": 2, "disagree": 0}, "on_each_pair's_order": {"agree": 1, "disagree": 0}, "mean_difference": 0.0, "mean_absolute_difference_as_percent_of_the_mean_size": 3.7, "mean_absolute_difference_in_changes_between_members_as_percent_of_their_mean_size": 25.0}}}, {"quantity": "the barrier of the lowest hop found at charge +1 (from H on metal to a hydroxyl), in eV", "methods_and_checks": ["Plane-wave PAW DFT, in periodic amorphous cells of 52 to 72 metal atoms that a learned potential quenched and r²SCAN relaxed. r²SCAN found the structures, and the hybrids are single points there. DD-PBE0 has 1/ε∞ of exact exchange, and HISS is a double range-separated hybrid. \"HSE06, relaxed\" is no single point, but has each structure converged again in HSE06. At each charge DFT relaxed starting structures about the site, and for a full shell that stayed there a learned potential proposed more. The lowest form at the site was taken, which needn't be the lowest in the cell. Where hops were searched, it then settled, step by step, into any lower minimum that it reaches with its electrons kept, either over less than 0.2 eV or, if that minimum is no hop away, by a way no higher than its lowest hop. Values are for the settled form unless they say otherwise. Only forms with the H on metal were searched, and a hydroxyl beside trapped electrons may lie lower, as one did by 1.1 eV in r²SCAN in a cell of amorphous SnO₂. Further electrons count as the defect's if a metal within 4.2 Å of the H has a good share of them, so their trap may be a new bond beside it. Some starts at −1 moved metals, an O or the H by 1 to 3 Å to make room for one, and how fast such a form arises is unknown. The learned potential followed up only the first round of those starts, and only where that gave a new or lower form. A hop moves an O or H by over 1.5 Å to another site, or changes what an H is bonded to. It keeps any trapped electrons at every minimum and saddle on its way, and in r²SCAN has a barrier back of at least 0.15 eV. Its barrier is r²SCAN's highest saddle over the start, with no zero-point energy or correction for images. Where it has several, those within 0.1 eV of that one were tested too, and some lower ones, as where its prefactor is large. Its rate adds the waiting time over any of them that lengthens the wait by a quarter or more in some method. An untested one may still be the slowest. A rate is along that one way, and counts no time in any minimum but the start. A hop's end may fall further. A single hop may be undone, so these aren't the activation energies of diffusion. A hop is a site's lowest of its sort in r²SCAN, even where the defect would sooner ionise. A site has no value where none of that sort was converged, and may have none where its search suggests a lower one, so those that have one needn't be typical. Nor has it one in a method in which the hop is shallow, with a filled level at its start or a counted saddle over the conduction edge or within 0.3 eV of it. A random sample of defects was repeated, across some tens of amorphous oxides of In or Sn with various other cations. Against the RPA at the same structures, 227 barriers differed by 14% of their mean in r²SCAN, 8% in HSE06, 7% in DD-PBE0 and 18% in HISS (root mean squares). On average r²SCAN's were 7% lower, and HISS's 7% higher. The following tests are of the same methods in amorphous In–Ga–Zn oxides, and not in this film. Converged again in cells eight times as large, in r²SCAN at the lower cutoff, 61 barriers moved by 0.10 eV (root mean square; 12% of their mean), and most where the defect rearranges the film widely. Nine more had saddles whose filled level lay over r²SCAN's conduction edge or within 0.3 eV of it, and at least four of those ionised. Even with their electrons kept at the defect, the nine fell by 25% on average (17% in HSE06 at those structures), and two by over 75%. Nothing that this method gives for defects in this film has been checked against measurements. Against six measured amorphous oxides with Sn or Mg, HSE06's gaps were on average 31% too narrow, and HISS's and DD-PBE0's 12 and 15% off (root mean squares). What follows is of the same method in oxides of In, Ga and Zn alone. We found no measured barrier or rate that is known to be this defect's, so these values are unchecked. Models of films' anneals and transistors' drift that were built on like calculations have missed their tests against measurements."], "members": [{"member": "cell 1, site 118 (Sn2Zn)", "r²SCAN": 0.92, "HSE06": 0.85, "DD-PBE0": 0.84, "HISS": 0.8, "HSE06, relaxed": 0.86}, {"member": "cell 1, site 134 (Sn2Zn2)", "r²SCAN": 1.05, "HSE06": 1.13, "DD-PBE0": 1.17, "HISS": 1.44, "HSE06, relaxed": 1.16}, {"member": "cell 2, site 151 (Sn2Zn)", "note": "Its own metals are SnZn3. Its defect led to a lower form of the cell.", "r²SCAN": 0.98, "HSE06": 1.03, "DD-PBE0": 1.07, "HISS": 1.29, "HSE06, relaxed": 1.03}, {"member": "cell 2, site 92 (Sn3Zn)", "r²SCAN": 0.9, "HSE06": 1.0, "DD-PBE0": 1.05, "HISS": 1.3, "HSE06, relaxed": 1.02}, {"member": "cell 3, site 103 (Sn2Zn)", "r²SCAN": 0.66, "HSE06": 0.68, "DD-PBE0": 0.7, "HISS": 0.83, "HSE06, relaxed": 0.69}, {"member": "cell 3, site 112 (SnZn2)", "r²SCAN": 0.66, "HSE06": 0.69, "DD-PBE0": 0.71, "HISS": 0.85, "HSE06, relaxed": 0.68}, {"member": "cell 4, site 112 (SnZn2)", "r²SCAN": 1.2, "HSE06": 1.22, "DD-PBE0": 1.25, "HISS": 1.39, "HSE06, relaxed": 1.24}, {"member": "cell 4, site 98 (Sn2Zn)", "r²SCAN": 1.15, "HSE06": 1.21, "DD-PBE0": 1.25, "HISS": 1.46, "HSE06, relaxed": 1.21}, {"member": "cell 5, site 130 (Sn2Zn)", "r²SCAN": 0.8, "HSE06": 0.84, "DD-PBE0": 0.87, "HISS": 1.09, "HSE06, relaxed": 0.84}, {"member": "cell 5, site 136 (Zn4)", "r²SCAN": 1.21, "HSE06": 1.35, "DD-PBE0": 1.39, "HISS": 1.66, "HSE06, relaxed": 1.34}, {"member": "cell 6, site 121 (SnZn3)", "r²SCAN": 1.06, "HSE06": 1.07, "DD-PBE0": 1.1, "HISS": 1.26, "HSE06, relaxed": 1.07}, {"member": "cell 6, site 82 (Sn2Zn2)", "r²SCAN": 0.91, "HSE06": 0.96, "DD-PBE0": 1.0, "HISS": 1.24, "HSE06, relaxed": 0.96}], "agreement": {"margin": 0.05, "all methods": {"on_each_member's_sign": {"agree": 12, "disagree": 0}, "on_each_pair's_order": {"agree": 49, "disagree": 1, "too_close_to_tell": 16}}, "HSE06 against r²SCAN": {"on_each_member's_sign": {"agree": 12, "disagree": 0}, "on_each_pair's_order": {"agree": 56, "disagree": 0, "too_close_to_tell": 10}, "mean_difference": 0.0442, "mean_absolute_difference_as_percent_of_the_mean_size": 5.8, "mean_absolute_difference_in_changes_between_members_as_percent_of_their_mean_size": 26.0}, "DD-PBE0 against r²SCAN": {"on_each_member's_sign": {"agree": 12, "disagree": 0}, "on_each_pair's_order": {"agree": 55, "disagree": 0, "too_close_to_tell": 11}, "mean_difference": 0.075, "mean_absolute_difference_as_percent_of_the_mean_size": 9.2, "mean_absolute_difference_in_changes_between_members_as_percent_of_their_mean_size": 32.8}, "HISS against r²SCAN": {"on_each_member's_sign": {"agree": 12, "disagree": 0}, "on_each_pair's_order": {"agree": 49, "disagree": 1, "too_close_to_tell": 16}, "mean_difference": 0.259, "mean_absolute_difference_as_percent_of_the_mean_size": 29.1, "mean_absolute_difference_in_changes_between_members_as_percent_of_their_mean_size": 73.7}, "HSE06, relaxed against r²SCAN": {"on_each_member's_sign": {"agree": 12, "disagree": 0}, "on_each_pair's_order": {"agree": 54, "disagree": 0, "too_close_to_tell": 12}, "mean_difference": 0.05, "mean_absolute_difference_as_percent_of_the_mean_size": 6.3, "mean_absolute_difference_in_changes_between_members_as_percent_of_their_mean_size": 26.6}}}, {"quantity": "the energy of filling the same site's vacancy from H₂, from charge +2 to +1, for each H and with electrons at the conduction edge, in eV", "methods_and_checks": ["Plane-wave PAW DFT, in periodic amorphous cells of 52 to 72 metal atoms that a learned potential quenched and r²SCAN relaxed. r²SCAN found the structures, and the hybrids are single points there. DD-PBE0 has 1/ε∞ of exact exchange, and HISS is a double range-separated hybrid. \"HSE06, relaxed\" is no single point, but has each structure converged again in HSE06. At each charge DFT relaxed starting structures about the site, and for a full shell that stayed there a learned potential proposed more. The lowest form at the site was taken, which needn't be the lowest in the cell. Where hops were searched, it then settled, step by step, into any lower minimum that it reaches with its electrons kept, either over less than 0.2 eV or, if that minimum is no hop away, by a way no higher than its lowest hop. Values are for the settled form unless they say otherwise. Only forms with the H on metal were searched, and a hydroxyl beside trapped electrons may lie lower, as one did by 1.1 eV in r²SCAN in a cell of amorphous SnO₂. Further electrons count as the defect's if a metal within 4.2 Å of the H has a good share of them, so their trap may be a new bond beside it. Some starts at −1 moved metals, an O or the H by 1 to 3 Å to make room for one, and how fast such a form arises is unknown. The learned potential followed up only the first round of those starts, and only where that gave a new or lower form. A formation energy has the Fermi level at the conduction edge, counts O from ½O₂ and H from ½H₂ at rest, and has Kumagai and Oba's correction for a charge's images. A level (q/q′) is the Fermi level at which those charges tie. Levels are counted from the same method's conduction edge in the perfect cell, with its atoms at rest, so a negative one is in the gap and a positive one in the band. A site that has no such form, as one that traps nothing, has no value. A random sample of defects was repeated, across some tens of amorphous oxides of In or Sn with various other cations. From each method's conduction edge, 136 levels lay on average 0.53 eV higher in r²SCAN than in the RPA with G₀W₀'s edge, and 0.38 higher in HSE06 (20 and 14% of G₀W₀'s gap). DD-PBE0's and HISS's differed from the RPA's by 2 and 4% of it (root mean squares), though their gaps are 19 and 23% wider. None of those was a one-electron level, or that of a hydroxyl's own search. Shallow forms may ionise in a larger cell. Nothing that this method gives for defects in this film has been checked against measurements. Against six measured amorphous oxides with Sn or Mg, HSE06's gaps were on average 31% too narrow, and HISS's and DD-PBE0's 12 and 15% off (root mean squares). What follows is of the same method in oxides of In, Ga and Zn alone. We found no measured thermodynamic level or formation energy of this defect in an amorphous film, so those and their trends with composition are unchecked. In crystalline ZnO, r²SCAN makes H on an O site a shallow donor, as is observed. Five of hydrogen's harmonic wavenumbers in crystalline ZnO and In₂O₃ were 5.3% from measured ones in r²SCAN (root mean square, with the stretches' anharmonicity taken out), which just misses our bar of 5%. This defect's two were 8% low and 5% high. HSE06's gap of amorphous InGaZnO₄ is 21% under measured ones, and DD-PBE0's and HISS's are 8 to 9% over."], "members": [{"member": "cell 1, site 134 (Sn2Zn2)", "r²SCAN": 0.09, "HSE06": -0.09, "DD-PBE0": -0.48, "HISS": -0.48, "HSE06, relaxed": -0.17}, {"member": "cell 2, site 151 (Sn2Zn)", "note": "Its defect led to a lower form of the cell.", "r²SCAN": 0.05, "HSE06": -0.04, "DD-PBE0": -0.42, "HISS": -0.37, "HSE06, relaxed": -0.08}, {"member": "cell 2, site 92 (Sn3Zn)", "r²SCAN": -0.51, "HSE06": -0.68, "DD-PBE0": -1.08, "HISS": -1.13, "HSE06, relaxed": -0.71}, {"member": "cell 3, site 103 (Sn2Zn)", "r²SCAN": -0.2, "HSE06": -0.51, "DD-PBE0": -0.91, "HISS": -1.01, "HSE06, relaxed": -0.56}, {"member": "cell 3, site 112 (SnZn2)", "r²SCAN": -0.89, "HSE06": -1.13, "DD-PBE0": -1.53, "HISS": -1.64, "HSE06, relaxed": -1.16}, {"member": "cell 4, site 98 (Sn2Zn)", "r²SCAN": -0.7, "HSE06": -0.86, "DD-PBE0": -1.25, "HISS": -1.31, "HSE06, relaxed": -0.89}, {"member": "cell 5, site 130 (Sn2Zn)", "r²SCAN": -1.07, "HSE06": -1.33, "DD-PBE0": -1.73, "HISS": -1.82, "HSE06, relaxed": -1.36}, {"member": "cell 5, site 136 (Zn4)", "r²SCAN": -0.39, "HSE06": -0.64, "DD-PBE0": -1.04, "HISS": -1.15, "HSE06, relaxed": -0.69}, {"member": "cell 6, site 121 (SnZn3)", "r²SCAN": -1.0, "HSE06": -1.23, "DD-PBE0": -1.63, "HISS": -1.67, "HSE06, relaxed": -1.27}, {"member": "cell 6, site 82 (Sn2Zn2)", "r²SCAN": -0.49, "HSE06": -0.71, "DD-PBE0": -1.11, "HISS": -1.2, "HSE06, relaxed": -0.76}], "agreement": {"margin": 0.05, "all methods": {"on_each_member's_sign": {"agree": 8, "disagree": 1, "too_close_to_tell": 1}, "on_each_pair's_order": {"agree": 40, "disagree": 0, "too_close_to_tell": 5}}, "HSE06 against r²SCAN": {"on_each_member's_sign": {"agree": 8, "disagree": 1, "too_close_to_tell": 1}, "on_each_pair's_order": {"agree": 42, "disagree": 0, "too_close_to_tell": 3}, "mean_difference": -0.211, "mean_absolute_difference_as_percent_of_the_mean_size": 39.1, "mean_absolute_difference_in_changes_between_members_as_percent_of_their_mean_size": 14.7}, "DD-PBE0 against r²SCAN": {"on_each_member's_sign": {"agree": 8, "disagree": 1, "too_close_to_tell": 1}, "on_each_pair's_order": {"agree": 42, "disagree": 0, "too_close_to_tell": 3}, "mean_difference": -0.607, "mean_absolute_difference_as_percent_of_the_mean_size": 112.6, "mean_absolute_difference_in_changes_between_members_as_percent_of_their_mean_size": 16.0}, "HISS against r²SCAN": {"on_each_member's_sign": {"agree": 8, "disagree": 1, "too_close_to_tell": 1}, "on_each_pair's_order": {"agree": 40, "disagree": 0, "too_close_to_tell": 5}, "mean_difference": -0.667, "mean_absolute_difference_as_percent_of_the_mean_size": 123.7, "mean_absolute_difference_in_changes_between_members_as_percent_of_their_mean_size": 26.9}, "HSE06, relaxed against r²SCAN": {"on_each_member's_sign": {"agree": 8, "disagree": 1, "too_close_to_tell": 1}, "on_each_pair's_order": {"agree": 42, "disagree": 0, "too_close_to_tell": 3}, "mean_difference": -0.254, "mean_absolute_difference_as_percent_of_the_mean_size": 47.1, "mean_absolute_difference_in_changes_between_members_as_percent_of_their_mean_size": 15.0}}}, {"quantity": "the barrier of the lowest hop found at charge +1 (H moves among the metals), in eV", "methods_and_checks": ["Plane-wave PAW DFT, in periodic amorphous cells of 52 to 72 metal atoms that a learned potential quenched and r²SCAN relaxed. r²SCAN found the structures, and the hybrids are single points there. DD-PBE0 has 1/ε∞ of exact exchange, and HISS is a double range-separated hybrid. \"HSE06, relaxed\" is no single point, but has each structure converged again in HSE06. At each charge DFT relaxed starting structures about the site, and for a full shell that stayed there a learned potential proposed more. The lowest form at the site was taken, which needn't be the lowest in the cell. Where hops were searched, it then settled, step by step, into any lower minimum that it reaches with its electrons kept, either over less than 0.2 eV or, if that minimum is no hop away, by a way no higher than its lowest hop. Values are for the settled form unless they say otherwise. Only forms with the H on metal were searched, and a hydroxyl beside trapped electrons may lie lower, as one did by 1.1 eV in r²SCAN in a cell of amorphous SnO₂. Further electrons count as the defect's if a metal within 4.2 Å of the H has a good share of them, so their trap may be a new bond beside it. Some starts at −1 moved metals, an O or the H by 1 to 3 Å to make room for one, and how fast such a form arises is unknown. The learned potential followed up only the first round of those starts, and only where that gave a new or lower form. A hop moves an O or H by over 1.5 Å to another site, or changes what an H is bonded to. It keeps any trapped electrons at every minimum and saddle on its way, and in r²SCAN has a barrier back of at least 0.15 eV. Its barrier is r²SCAN's highest saddle over the start, with no zero-point energy or correction for images. Where it has several, those within 0.1 eV of that one were tested too, and some lower ones, as where its prefactor is large. Its rate adds the waiting time over any of them that lengthens the wait by a quarter or more in some method. An untested one may still be the slowest. A rate is along that one way, and counts no time in any minimum but the start. A hop's end may fall further. A single hop may be undone, so these aren't the activation energies of diffusion. A hop is a site's lowest of its sort in r²SCAN, even where the defect would sooner ionise. A site has no value where none of that sort was converged, and may have none where its search suggests a lower one, so those that have one needn't be typical. Nor has it one in a method in which the hop is shallow, with a filled level at its start or a counted saddle over the conduction edge or within 0.3 eV of it. A random sample of defects was repeated, across some tens of amorphous oxides of In or Sn with various other cations. Against the RPA at the same structures, 227 barriers differed by 14% of their mean in r²SCAN, 8% in HSE06, 7% in DD-PBE0 and 18% in HISS (root mean squares). On average r²SCAN's were 7% lower, and HISS's 7% higher. The following tests are of the same methods in amorphous In–Ga–Zn oxides, and not in this film. Converged again in cells eight times as large, in r²SCAN at the lower cutoff, 61 barriers moved by 0.10 eV (root mean square; 12% of their mean), and most where the defect rearranges the film widely. Nine more had saddles whose filled level lay over r²SCAN's conduction edge or within 0.3 eV of it, and at least four of those ionised. Even with their electrons kept at the defect, the nine fell by 25% on average (17% in HSE06 at those structures), and two by over 75%. Nothing that this method gives for defects in this film has been checked against measurements. Against six measured amorphous oxides with Sn or Mg, HSE06's gaps were on average 31% too narrow, and HISS's and DD-PBE0's 12 and 15% off (root mean squares). What follows is of the same method in oxides of In, Ga and Zn alone. We found no measured barrier or rate that is known to be this defect's, so these values are unchecked. Models of films' anneals and transistors' drift that were built on like calculations have missed their tests against measurements."], "members": [{"member": "cell 1, site 134 (Sn2Zn2)", "r²SCAN": 0.97, "HSE06": 0.93, "DD-PBE0": 0.94, "HISS": 1.02, "HSE06, relaxed": 0.96}, {"member": "cell 2, site 92 (Sn3Zn)", "r²SCAN": 1.96, "HSE06": 2.0, "DD-PBE0": 2.02, "HISS": 2.16, "HSE06, relaxed": 2.0}, {"member": "cell 3, site 103 (Sn2Zn)", "r²SCAN": 1.27, "HSE06": 1.3, "DD-PBE0": 1.3, "HISS": 1.41, "HSE06, relaxed": 1.31}, {"member": "cell 3, site 112 (SnZn2)", "r²SCAN": 2.71, "HSE06": 2.79, "DD-PBE0": 2.8, "HISS": 2.91, "HSE06, relaxed": 2.78}, {"member": "cell 4, site 112 (SnZn2)", "r²SCAN": 1.36, "HSE06": 1.43, "DD-PBE0": 1.44, "HISS": 1.58, "HSE06, relaxed": 1.43}, {"member": "cell 5, site 130 (Sn2Zn)", "r²SCAN": 1.73, "HSE06": 1.89, "DD-PBE0": 1.92, "HISS": 2.1, "HSE06, relaxed": 1.88}, {"member": "cell 6, site 82 (Sn2Zn2)", "r²SCAN": 2.06, "HSE06": 2.04, "DD-PBE0": 2.04, "HISS": 2.02, "HSE06, relaxed": 2.03}], "agreement": {"margin": 0.05, "all methods": {"on_each_member's_sign": {"agree": 7, "disagree": 0}, "on_each_pair's_order": {"agree": 19, "disagree": 2}}, "HSE06 against r²SCAN": {"on_each_member's_sign": {"agree": 7, "disagree": 0}, "on_each_pair's_order": {"agree": 20, "disagree": 0, "too_close_to_tell": 1}, "mean_difference": 0.0457, "mean_absolute_difference_as_percent_of_the_mean_size": 3.6, "mean_absolute_difference_in_changes_between_members_as_percent_of_their_mean_size": 11.4}, "DD-PBE0 against r²SCAN": {"on_each_member's_sign": {"agree": 7, "disagree": 0}, "on_each_pair's_order": {"agree": 20, "disagree": 0, "too_close_to_tell": 1}, "mean_difference": 0.0571, "mean_absolute_difference_as_percent_of_the_mean_size": 4.1, "mean_absolute_difference_in_changes_between_members_as_percent_of_their_mean_size": 12.6}, "HISS against r²SCAN": {"on_each_member's_sign": {"agree": 7, "disagree": 0}, "on_each_pair's_order": {"agree": 19, "disagree": 2}, "mean_difference": 0.163, "mean_absolute_difference_as_percent_of_the_mean_size": 10.1, "mean_absolute_difference_in_changes_between_members_as_percent_of_their_mean_size": 22.0}, "HSE06, relaxed against r²SCAN": {"on_each_member's_sign": {"agree": 7, "disagree": 0}, "on_each_pair's_order": {"agree": 20, "disagree": 0, "too_close_to_tell": 1}, "mean_difference": 0.0471, "mean_absolute_difference_as_percent_of_the_mean_size": 3.4, "mean_absolute_difference_in_changes_between_members_as_percent_of_their_mean_size": 9.9}}}]}